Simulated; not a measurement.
{"formula": "Ba2PbO4", "space_group": "I4/mmm", "property": "spin–orbit splittings at the band edges", "method": {"name": "r²SCAN with spin–orbit coupling", "program": "dft", "known_error": "In our tests on 11 semiconductors with no atom heavier than tellurium, r²SCAN's split-off energies were typically 5% under the measured ones (in Carrier and Wei, arXiv:cond-mat/0403409), while its gaps are usually too narrow, and its spin splittings have had only one test against measurement (Sakano et al., arXiv:1205.3005)."}, "notes": ["The bands, and so the gap, were made self-consistent with spin–orbit coupling, with no atom moved.", "The crystal has an inversion, which with time reversal keeps every level twofold, so no band's spins are split.", "Coordinates of k are in the reciprocal axes of the conventional cell.", "The remaining notes are on the crystal's structure and ground state.", "The gap in r²SCAN is typically 20 to 30% too narrow, by our tests."], "caution": "Some of these results are doubtful; see the notes after them.", "values": {"r²SCAN_gap_without_the_coupling_eV": 1.75, "r²SCAN_gap_with_the_coupling_eV": 1.75, "valence_top_at": "zone-boundary point k = (0.5, 0.5, 0)", "conduction_bottom_at": "Γ", "valence_spin_splitting_meV": 0, "valence_spin_splitting_coefficient_α_eV_Å": 0, "conduction_spin_splitting_meV": 0, "conduction_spin_splitting_coefficient_α_eV_Å": 0}, "measured": ["Measured: band gap 1.45 eV (powder, diffuse reflectance).", "Measured: optical gap 1.45 eV (from a Tauc plot, at an unstated temperature, by diffuse reflectance, on a powder)."], "structure": {"cell": {"a": 4.328, "c": 13.273}, "sites": [["Ba", "4e", 0, 0, 0.3555], ["Pb", "2a", 0, 0, 0], ["O", "4c", 0, 0.5, 0], ["O", "4e", 0, 0, 0.1625]], "relaxed_in": "r²SCAN", "starting_structure": "a measured one from the Crystallography Open Database"}, "ground_state": {"method": "r²SCAN", "program": "dft", "energy_above_hull_meV_per_atom": 0, "magnetic_order": "none"}, "notes_on_the_results": {"notes": ["Without the coupling, the valence edge at the zone-boundary point k = (0.5, 0.5, 0) has three levels within 180 meV. With it, the second pair of levels there lies 52 meV lower than the first, and the third 218 meV lower. The closest fit to one threefold level has a split-off energy of 112 meV. That doesn't count as a value, since without the coupling another level lies 428 meV lower, and the coupling here may be strong enough to mingle the two.", "Without the coupling, the conduction edge isn't a threefold level that lies clear of the other bands, so it gets no split-off energy.", "The remaining notes are on the crystal's structure and ground state.", "Learned potentials relaxed some other structures of this formula and put them higher, and DFT didn't calculate them, so one may still be lower."]}, "run_times": {"this_property": ["r²SCAN+SOC single point with band energies (7 atoms, 72 k-points, with a search for the band edges over many further k-points): 5 s on 16 vCPUs (AMD EPYC)."]}}